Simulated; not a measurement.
{"formula": "Ca2PdGa6", "space_group": "P-3m1", "property": "relaxed structure and formation energy", "method": {"name": "r²SCAN", "program": "dft", "known_error": "On alloys and other crystals with few anions or none in our tests, it missed measured formation enthalpies by 0.05 eV per atom and volumes by 1.5% on average. Its competing phases and elements may have used any of our builds. Put on one zero, their energies agreed within 0.13 meV per atom in nine of ten, but about one magnetic run in fifty ended in another state."}, "notes": ["A learned potential took the relaxation's first steps, and DFT finished it. No distortion of lower symmetry was looked for, except any that an order of spins or orbitals brings, so the crystal may be unstable against one.", "The hull is built from a list of measured and predicted phases of these elements, in the same method. Most of those were relaxed by a learned potential and then loosely by DFT, which in a few left the potential's cell as it was.", "In our tests the cohesive energies of 22 transition metals missed by 0.4 eV per atom on average, and a compound carries its elements' errors in proportion.", "The states at the Fermi level are averaged over about 0.1 eV.", "The formation energy is relative to fcc Ca, fcc Pd (ferromagnetic in r²SCAN, unlike the real metal; the moments lower that metal by about 10 meV per Pd atom) and α-Ga.", "Our list of phases has no other structure of this formula, so none was compared."], "values": {"formation_energy_eV_per_atom": -0.514, "energy_above_hull_meV_per_atom": 66, "cohesive_energy_eV_per_atom": 3.33, "band_gap_eV": 0.0, "states_at_fermi_level_per_eV_per_atom": 0.4, "unenhanced_sommerfeld_coefficient_mJ_per_K2_per_mol_of_atoms": 0.95, "density_g_per_cm3": 5.87, "volume_Å3_per_atom": 19.0, "magnetic_order": "none", "dimensions_of_bonding": 3, "is_polar": false, "nearest_neighbours_Å": {"Pd–Ga": 2.62, "Ca–Ga": 3.11}, "neighbours": {"Ca": "12 Ga (6 at 3.11, 3 at 3.19 and 3 at 3.59 Å), 3 Pd at 3.41 Å and 3 Ca at 3.67 Å", "Pd": "6 Ga at 2.62 Å and 6 Ca at 3.41 Å [icosahedron]", "Ga": "1 Pd at 2.62 Å, 6 Ga (2 at 2.66, 2 at 2.77 and 2 at 2.98 Å) and 4 Ca (2 at 3.11, 1 at 3.19 and 1 at 3.59 Å)"}, "lowest_mixture_of_other_formulas": [{"formula": "CaPdGa3", "space_group": "Cmcm", "share_of_atoms": 0.556, "formation_energy_eV_per_atom": -0.653, "structure_is_by_analogy": true}, {"formula": "CaGa4", "space_group": "I4/mmm", "share_of_atoms": 0.278, "formation_energy_eV_per_atom": -0.422, "structure_is_from": "the Materials Project"}, {"formula": "CaGa2", "space_group": "P6_3/mmc", "share_of_atoms": 0.167, "formation_energy_eV_per_atom": -0.601, "structure_is_from": "the Materials Project"}], "energy_above_that_mixture_meV_per_atom": 66}, "structure": {"cell": {"a": 5.748, "c": 5.977}, "sites": [["Ca", "2d", "1/3", "2/3", 0.1317], ["Pd", "1a", 0, 0, 0], ["Ga", "6i", 0.1727, 0.8273, 0.6696]], "relaxed_in": "r²SCAN", "before_relaxation": {"source": "a calculated one from the Alexandria database", "space_group": "P-3m1", "cell": {"a": 5.909, "c": 5.861}, "sites": [["Ca", "2d", "1/3", "2/3", 0.1444], ["Pd", "1a", 0, 0, 0], ["Ga", "6i", 0.1745, 0.8255, 0.6707]]}}, "notes_on_the_results": {"notes": ["The relaxed crystal is itself among the listed phases, one from Alexandria.", "No moments survive from a start with parallel spins."]}, "run_times": {"relaxation_and_ground_state": ["The learned potential PET-MAD, first guess at the structure, which DFT may not use (9 atoms): 20 s on 4 vCPUs (AMD EPYC).", "r²SCAN single point, 4 runs (9 atoms): from 9 s (180 k-points, light settings) to 16 s (675 k-points) on 4 vCPUs (AMD EPYC), summing to 48 s.", "r²SCAN relaxation, 2 runs (9 atoms, 5 steps): 9 s (336 k-points) and 15 s (675 k-points) on 16 vCPUs (AMD EPYC).", "r²SCAN single point with band energies (9 atoms, 336 k-points, bands at 189 k-points): 12 s on 16 vCPUs (AMD EPYC).", "Together these used 14 vCPU-minutes."]}}